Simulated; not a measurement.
{"material": "amorphous Al₇₇Si₂₃ oxide", "family": "silicate glasses and oxynitrides", "design": {"base": "Al", "second": "Si", "second_percent": 23, "third": null, "third_percent": 0, "fourth": null, "fourth_percent": 0, "nitrogen": 0}, "nominal_atomic_percent": {"Al": 29.45, "O": 61.76, "Si": 8.8}, "method": "One cell of this glass, which learned potentials quenched from the melt and DFT then relaxed. One cell's values scatter about the glass's. Springs kept the hot anions from pairing. So fast a quench leaves more disorder than a real glass has, and the composition may really crystallise or unmix. VASP then calculated the cells in r²SCAN+rVV10 at one k-point, without spin. A learned potential proposes how the ions follow a strain or a field, and directions in which it slides are pinned. That can leave one cell's modulus a fifth too high. The moduli are Voigt's averages, an upper bound. Neighbours are counted within 1.32 times the cation's usual distance to its three nearest anions, and their means are over the cations. The mean bond length averages each kind of bond's median. The formation energy is from the elements' crystals and molecules, with no correction. The electrons' responses are plain r²SCAN's. The spectrum is of independent electrons on a finer mesh, with the empty bands raised by HSE06's shift. Tauc's line is fitted where α is 30,000 to 200,000 per cm, and no gap is given where it ends well below the cells' lowest transitions. The index is at 633 nm, from ε∞ in a finite field, with that spectrum's dispersion.", "check_against_measurements": {"summary": "Against measurements on dense films and bulk glasses of oxides and oxynitrides, this method's mean error, and its root-mean-square error in a change, were: density 1% low and 5% (45 cases); Young's modulus 18% low and 21% (29 cases); index 1% high and 3% (34 cases); dielectric constant κ 3% low and 37% (76 cases); Tauc gap 13% low and 23% (31 cases, and 1 with no value). Over amorphous materials of all sorts, they were 1% high and 2% for 50 bond lengths, and 1% high and 13% for 53 coordination numbers. No formation energy or thermal conductivity was compared.", "properties": {"density": {"bar": "met", "least_change_taken_as_resolved": "12%"}, "Young's modulus": {"bar": "missed, with an error in a change of 21% (23% among films), against a bar of 11% and 64% for predicting no change", "least_change_taken_as_resolved": "26%"}, "refractive index": {"bar": "missed, with an error in a change of 4.1% among films, against a bar of 3.5% and 19% for predicting no change", "least_change_taken_as_resolved": "7%"}, "dielectric constant κ": {"bar": "missed, with an error in a change of 37% (45% among films), against a bar of 15% and 90% for predicting no change", "least_change_taken_as_resolved": "45%"}, "Tauc gap": {"bar": "missed, with an error in a change of 23%, against a bar of 9% and 39% for predicting no change", "least_change_taken_as_resolved": "26%"}, "mean bond length": {"bar": "missed, with an error in a change of 2.7% among films, against a bar of 2% and 22% for predicting no change", "least_change_taken_as_resolved": "4%"}, "mean coordination number": {"bar": "missed, with an error in a change of 13% (15% among films), against a bar of 10% and 69% for predicting no change", "least_change_taken_as_resolved": "17%"}}}, "atoms_in_the_cell": {"Al": 30, "O": 63, "Si": 9}, "density_g_per_cm3": 3.073, "youngs_modulus_gpa": 158.929, "mean_coordination": 4.641, "mean_bond_length_angstrom": 1.795, "formation_energy_ev_per_atom": -3.142, "static_dielectric_constant": 7.365, "refractive_index": 1.646, "tauc_gap_ev": 6.037, "bulk_modulus_gpa": 113.574, "shear_modulus_gpa": 62.73, "electronic_dielectric_constant": 2.673, "hse06_gap_between_levels_at_gamma_ev": 5.672, "failures": [], "structure_from_the_learned_potential": {"cubic_cell_side_angstrom": 10.408, "positions_angstrom": {"Al": [[6.246, 2.301, 5.124], [0.122, 7.898, 1.838], [6.486, 7.452, 4.168], [9.209, 5.357, 9.946], [4.171, 8.479, 7.732], [3.414, 0.848, 5.953], [5.713, 4.799, 3.645], [1.288, 9.738, 7.349], [8.58, 0.077, 7.862], [3.209, 6.657, 2.594], [6.697, 4.335, 0.055], [0.47, 5.344, 2.768], [2.965, 5.307, 7.418], [8.316, 6.321, 7.038], [7.824, 2.686, 2.773], [5.549, 1.863, 0.585], [10.114, 0.663, 2.26], [6.913, 10.11, 3.231], [3.32, 0.367, 8.825], [2.258, 7.704, 9.725], [10.39, 4.824, 5.97], [1.224, 9.769, 4.268], [9.427, 8.347, 9.396], [0.561, 3.145, 1.495], [0.104, 1.286, 9.403], [7.731, 7.132, 1.683], [8.22, 3.21, 7.781], [3.34, 3.376, 3.397], [5.123, 2.925, 7.874], [8.388, 5.652, 3.923]], "O": [[1.074, 8.618, 5.612], [1.588, 7.906, 7.908], [1.537, 0.405, 8.862], [5.684, 2.93, 9.529], [5.016, 3.307, 4.331], [10.017, 5.071, 4.269], [5.181, 5.255, 0.098], [5.46, 6.035, 4.999], [5.238, 0.832, 5.662], [2.704, 2.306, 4.825], [9.289, 6.772, 2.591], [3.994, 5.089, 2.937], [5.234, 0.034, 2.877], [3.004, 10.085, 4.382], [6.623, 3.118, 1.476], [6.621, 6.135, 7.488], [6.932, 8.386, 2.661], [6.652, 2.819, 6.873], [2.987, 9.922, 1.841], [3.937, 1.642, 7.661], [3.06, 6.162, 9.007], [3.833, 1.114, 10.377], [2.24, 3.817, 8.015], [3.856, 2.229, 2.086], [2.586, 4.286, 0.183], [6.397, 9.113, 4.851], [6.695, 0.539, 0.512], [3.546, 8.926, 9.339], [9.994, 9.436, 7.895], [7.867, 6.776, 5.192], [0.413, 0.992, 4.052], [9.676, 0.468, 0.322], [8.851, 6.829, 8.761], [6.783, 6.064, 2.927], [7.216, 1.44, 3.915], [5.714, 9.166, 7.421], [8.384, 0.036, 2.236], [7.744, 5.781, 0.54], [9.99, 6.638, 6.453], [8.846, 4.557, 6.848], [3.179, 6.858, 0.826], [8.027, 9.651, 9.288], [7.49, 4.015, 3.962], [10.238, 4.777, 1.191], [1.379, 1.455, 1.539], [1.77, 5.812, 6.182], [4.135, 7.956, 3.302], [1.442, 6.826, 2.721], [1.598, 3.867, 2.843], [8.694, 8.45, 0.746], [9.494, 2.413, 2.234], [0.413, 9.383, 2.727], [0.634, 7.979, 0.054], [9.206, 1.705, 8.199], [1.45, 0.759, 6.23], [0.386, 5.238, 9.108], [3.174, 9.794, 7.081], [0.639, 2.824, 10.021], [7.654, 0.255, 6.463], [4.566, 4.514, 7.093], [8.124, 3.985, 9.365], [4.097, 6.919, 6.936], [0.367, 3.141, 5.865]], "Si": [[3.65, 5.515, 0.005], [6.233, 10.004, 6.179], [8.128, 10.145, 0.533], [1.118, 1.972, 5.176], [1.454, 4.09, 9.375], [1.025, 7.262, 6.514], [3.952, 9.559, 3.114], [2.954, 1.076, 1.378], [5.353, 5.91, 6.604]]}}, "structure_relaxed_by_dft": {"cubic_cell_side_angstrom": 10.38, "positions_angstrom": {"Al": [[6.232, 2.305, 5.113], [0.094, 7.889, 1.819], [6.44, 7.436, 4.142], [9.196, 5.342, 9.915], [4.162, 8.45, 7.71], [3.404, 0.852, 5.942], [5.69, 4.78, 3.624], [1.294, 9.708, 7.331], [8.563, 0.069, 7.833], [3.194, 6.644, 2.59], [6.688, 4.32, 0.056], [0.454, 5.345, 2.76], [2.956, 5.278, 7.393], [8.287, 6.315, 7.022], [7.804, 2.681, 2.773], [5.526, 1.863, 0.6], [10.092, 0.669, 2.252], [6.892, 10.088, 3.216], [3.32, 0.362, 8.804], [2.259, 7.68, 9.698], [10.352, 4.813, 5.961], [1.215, 9.743, 4.25], [9.415, 8.325, 9.368], [0.561, 3.147, 1.492], [0.111, 1.28, 9.379], [7.705, 7.107, 1.672], [8.206, 3.195, 7.758], [3.323, 3.37, 3.392], [5.11, 2.915, 7.86], [8.356, 5.643, 3.92]], "O": [[1.079, 8.594, 5.589], [1.594, 7.883, 7.885], [1.538, 0.398, 8.842], [5.668, 2.924, 9.515], [4.993, 3.3, 4.324], [9.98, 5.054, 4.26], [5.186, 5.256, 0.097], [5.433, 6.015, 4.975], [5.221, 0.835, 5.641], [2.688, 2.309, 4.818], [9.262, 6.745, 2.589], [3.977, 5.076, 2.922], [5.218, 0.048, 2.855], [2.994, 10.065, 4.366], [6.603, 3.119, 1.487], [6.597, 6.131, 7.479], [6.9, 8.368, 2.632], [6.639, 2.801, 6.862], [2.976, 9.881, 1.826], [3.929, 1.632, 7.642], [3.056, 6.138, 8.978], [3.829, 1.105, 10.353], [2.246, 3.783, 7.99], [3.849, 2.227, 2.081], [2.591, 4.266, 0.186], [6.369, 9.091, 4.824], [6.675, 0.539, 0.516], [3.542, 8.901, 9.317], [9.974, 9.399, 7.869], [7.83, 6.777, 5.182], [0.393, 0.99, 4.047], [9.66, 0.465, 0.327], [8.831, 6.81, 8.736], [6.758, 6.047, 2.916], [7.197, 1.437, 3.91], [5.707, 9.136, 7.4], [8.368, 0.036, 2.242], [7.733, 5.762, 0.536], [9.96, 6.625, 6.431], [8.802, 4.552, 6.825], [3.175, 6.847, 0.826], [8.013, 9.621, 9.267], [7.46, 4.004, 3.964], [10.225, 4.78, 1.169], [1.374, 1.453, 1.554], [1.763, 5.778, 6.154], [4.139, 7.93, 3.306], [1.431, 6.822, 2.715], [1.588, 3.868, 2.839], [8.696, 8.424, 0.756], [9.465, 2.418, 2.225], [0.411, 9.364, 2.713], [0.637, 7.953, 0.045], [9.189, 1.697, 8.177], [1.445, 0.753, 6.215], [0.391, 5.216, 9.059], [3.169, 9.762, 7.055], [0.641, 2.812, 10.005], [7.647, 0.245, 6.429], [4.561, 4.494, 7.074], [8.113, 3.963, 9.342], [4.074, 6.897, 6.903], [0.339, 3.126, 5.875]], "Si": [[3.652, 5.501, 0.009], [6.214, 9.981, 6.155], [8.109, 10.12, 0.539], [1.099, 1.97, 5.173], [1.459, 4.07, 9.347], [1.026, 7.238, 6.491], [3.945, 9.534, 3.105], [2.945, 1.07, 1.376], [5.337, 5.894, 6.582]]}}, "run_times": ["melt and quench on the learned potential PET-MAD-S 1.6 (with VASP's single points, to correct its pressure), 3 runs (102 atoms): 2,771 to 3,004 s each on 4 vCPUs (Intel Xeon).", "r²SCAN+rVV10 relaxation in VASP, 6 runs (102 atoms): 172 to 324 s each on 16 vCPUs (AMD EPYC, Intel Xeon).", "r²SCAN response to a field in VASP, 4 runs (102 atoms): 372 to 565 s each on 16 vCPUs (AMD EPYC, Intel Xeon).", "r²SCAN+rVV10 force constants in VASP, 4 runs (102 atoms): 400 to 535 s each on 16 vCPUs (AMD EPYC, Intel Xeon).", "r²SCAN+rVV10 elastic constants in VASP, 6 runs (102 atoms): 483 to 1,765 s each on 16 vCPUs (AMD EPYC, Intel Xeon).", "HSE06 levels in VASP, 4 runs (102 atoms): 85 to 141 s each on 16 vCPUs (AMD EPYC, Intel Xeon).", "r²SCAN optical spectrum in VASP, 4 runs (102 atoms): 399 to 533 s each on 16 vCPUs (AMD EPYC, Intel Xeon).", "melt and quench on the learned potential PET-MAD-S 1.6, 3 runs (102 atoms): 2,827 to 3,025 s each on 4 vCPUs (Intel Xeon)."]}